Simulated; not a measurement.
{"formula": "ZnAl2S4", "space_group": "Fd-3m", "property": "elastic stiffness", "method": {"name": "r²SCAN, from the stresses under strains of about 1% with the atoms relaxed, at 0 K", "program": "dft", "known_error": "In our tests of r²SCAN on semiconductors and insulators without moments, the bulk modulus was typically 6% from the measured one (167 crystals), and the shear modulus 4%, mostly too high (57)."}, "notes": ["The constants are the independent ones, in Voigt's notation.", "The first three moduli are a polycrystal's, as Hill's means of Reuss's and Voigt's bounds, and they give the sound speeds and the Debye temperature. The hydrostatic bulk modulus is a single crystal's, in the limit of zero pressure. The minimum conductivity is Cahill's estimate of what vibrations alone would carry in the same solid fully disordered, at high temperature, and isn't the crystal's.", "An elastically stable crystal can still have unstable vibrations.", "The remaining notes are on the crystal's structure and ground state.", "The gap in r²SCAN is typically 20 to 30% too narrow, by our tests."], "structure": {"origin_choice": 2, "cell": {"a": 10.016}, "sites": [["Zn", "8a", 0.125, 0.125, 0.125], ["Al", "16d", 0.5, 0.5, 0.5], ["S", "32e", 0.2593, 0.2593, 0.2593]], "relaxed_in": "r²SCAN", "starting_structure": "a measured one from the Crystallography Open Database"}, "values": {"bulk_modulus_GPa": 94.6, "shear_modulus_GPa": 50.7, "young_modulus_GPa": 129, "poisson_ratio": 0.27, "elastically_stable": true, "elastic_constants_GPa": {"C11": 135, "C12": 74.7, "C44": 72.1}, "density_g_per_cm3": 3.27, "hydrostatic_bulk_modulus_GPa": 94.6, "bulk_modulus_bounds_GPa": [94.6, 94.6], "shear_modulus_bounds_GPa": [46.1, 55.2], "universal_anisotropy_index": 0.99, "bulk_over_shear_modulus": 1.87, "young_moduli_along_x_y_z_GPa": [81.2, 81.2, 81.2], "linear_compressibilities_along_x_y_z_per_TPa": [3.52, 3.52, 3.52], "longitudinal_sound_speed_km_per_s": 7.04, "transverse_sound_speed_km_per_s": 3.93, "mean_sound_speed_km_per_s": 4.38, "debye_temperature_K": 498, "minimum_lattice_thermal_conductivity_W_per_m_K": 1.2}, "measured": ["Measured: density 3.306 g/cm³ (spinel, calculated from lattice parameter).", "Measured: density 3.29 g/cm³ (spinel, X-ray density).", "Measured: density 3.3 g/cm³ (spinel)."], "ground_state": {"method": "r²SCAN", "program": "dft", "energy_above_hull_meV_per_atom": 0, "magnetic_order": "none"}, "run_times": {"this_property": ["r²SCAN relaxation in a fixed cell for the elastic constants, 2 runs (14 atoms, 4×4×4 k-mesh, 5 steps): 9 to 15 s each on 16 vCPUs."]}}